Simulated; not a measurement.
{"material": "amorphous SiO₂/largely crystalline HfO₂ with an oxide layer of 75% Ga and 25% Mo", "family": "dipole layers between amorphous silica and largely crystalline hafnia", "design": {"dopant": "Mo", "codopant": "Ga", "share": 75}, "added_cations_1e14_per_cm2": {"Ga": 5.44, "Mo": 1.81}, "method": "Learned potentials made this structure. NEP89 quenched the two films, and PET-MAD relaxed them, and then, with every mass set to 25 u, melted the middle of the stack at 5000 K, held it at 3200 K for 4.5 ps, cooled it to 1400 K in 9 ps and then to 100 K, and relaxed it. r²SCAN at 500 eV (PAW, Γ point, dipole correction) then relaxed it for up to 12 steps, towards 0.12 eV/Å. Atoms tagged 0 stayed where the potentials put them, and those tagged 2 moved as one body. The undoped stacks' and crystalline oxides' values were calculated beforehand in the DFT code, with the same PAW files. A threshold shift is the vacuum step of a blank, which is the same stack with a layer of HfO₂, less this stack's.", "check_against_measurements": "This method missed its check: for six elements, differences between mean shifts were 0.32 V off, where 0.25 was allowed and predicting no change gives 0.44. That supports a large change's direction, and not its size. The other quantities are unchecked. No measured shift was compared for Ga. No measured shift was compared for Mo.", "limits": "There is no silicon channel, gate metal or fixed charge, and the layer was put at the interface by hand. The potentials have no explicit long-range electrostatics. PET-MAD's energies favour large dipoles more than r²SCAN's do, so it probably exaggerates differences between layers. The slab's free faces can set its gap. The melt's height is fixed by an assumed volume for each oxide, which the added thickness mostly repeats.", "note": "This is one small glass. Its step scatters from glass to glass by 0.6 to 1.2 V, depending on the layer, so only the mean of many is a prediction. A state's shares are as the DFT code divides it among the atoms, and another division would give other shares.", "zero_of_the_shifts": "The blank only adds HfO₂ to HfO₂, which should shift nothing, yet its vacuum step lies 0.26 ± 0.05 V from that of the stack with no layer, for an unknown cause. So the zero of these shifts is unsure by about that much, and those from the blank were mostly more negative than the measured ones.", "threshold_shift_of_all_cells_V": {"mean": 0.204, "standard_error": 0.068, "cells": 126, "mean_from_the_stack_with_no_layer": 0.467}, "r2SCAN": {"vacuum_step_hafnia_less_silica_eV": -2.6, "slab_gap_eV": 2.771, "highest_filled_state_shares": {"O": 0.96, "Si": 0.03, "Hf": 0.0, "Mo": 0.0, "Ga": 0.01}, "lowest_empty_state_shares": {"O": 0.4, "Si": 0.0, "Hf": 0.06, "Mo": 0.53, "Ga": 0.01}, "threshold_shift_V": 1.631, "largest_force_left_eV_per_angstrom": 0.062, "dopants": {"Ga": {"effective_coordination_number": 3.68, "oxygen_bond_angstrom": 1.834, "share_of_its_oxygens_on_Si": 0.53, "share_of_its_oxygens_on_Hf": 0.32}, "Mo": {"effective_coordination_number": 3.78, "oxygen_bond_angstrom": 1.758, "share_of_its_oxygens_on_Si": 0.0, "share_of_its_oxygens_on_Hf": 0.5}}, "Si_O_Si_bridges": 44, "oxygens_on_one_Si": 9, "O_O_bonds": 0}, "structure_from_the_learned_potentials": {"cell_angstrom": [10.5, 10.5, 29.0], "elements": "O O O Si O O Si O O Si Si Si O O Si Si O Si O Si O Si Si Si O O Si O Si O O O Si Si O O Si O O Si O O Si O O O O O O O O O O Si O Si Si O O Si O O O O O O O O Si O O O O Hf Hf O O O O O O O O Hf Hf O O Hf O O O Hf O O O O Hf Hf O O O O Hf O Hf O O O Hf O Hf Hf O O O O O Hf Hf Hf O O O Hf Hf O O Hf O Hf O O O Hf O Hf O O O O Hf O Hf O Mo Ga O O O O O Ga Ga O O Ga O O O O O O Ga O O Mo Ga", "tags": "01101111001111000100001000001101110101111011110100001100111001111000101021211221222121121211111111222211122221221211122112212211122222112112221111111111111111111111111", "positions_angstrom": [[9.99, 1.163, 5.221], [6.996, 1.187, 10.841], [1.268, 1.59, 16.575], [6.334, 0.602, 7.011], [10.291, 8.247, 9.165], [9.832, 8.135, 18.04], [0.255, 4.331, 11.19], [9.059, 1.383, 9.397], [8.33, 4.993, 7.714], [7.31, 4.896, 8.978], [0.075, 1.829, 9.135], [4.492, 8.518, 9.792], [8.485, 9.624, 10.426], [3.165, 4.648, 10.287], [10.016, 8.405, 7.602], [2.273, 7.023, 6.831], [2.165, 5.665, 5.933], [8.212, 6.346, 11.288], [5.89, 4.426, 8.297], [10.462, 2.546, 6.01], [2.137, 4.033, 8.002], [7.879, 7.685, 5.788], [3.928, 1.717, 11.94], [8.198, 4.75, 6.097], [9.816, 9.944, 7.101], [5.176, 10.099, 6.459], [4.969, 8.501, 6.681], [7.59, 0.715, 5.992], [6.622, 2.717, 11.181], [7.664, 6.264, 9.762], [8.616, 7.689, 7.225], [4.979, 2.67, 11.108], [3.052, 4.577, 11.902], [9.836, 8.765, 10.62], [2.608, 6.528, 8.356], [7.363, 3.714, 10.115], [9.007, 10.452, 5.776], [2.793, 0.834, 11.187], [2.998, 2.986, 12.589], [7.836, 0.408, 9.718], [0.673, 9.505, 11.212], [3.49, 7.952, 6.236], [5.21, 6.735, 12.069], [9.258, 7.554, 11.544], [0.426, 2.996, 10.196], [0.949, 9.419, 16.264], [8.546, 9.016, 5.024], [4.259, 5.456, 12.539], [6.987, 0.029, 8.376], [0.841, 7.789, 6.88], [8.214, 6.169, 5.254], [1.482, 3.083, 5.65], [4.687, 7.081, 10.561], [1.537, 0.358, 15.559], [6.249, 7.796, 5.943], [5.566, 3.624, 6.898], [2.108, 5.183, 9.158], [6.832, 6.301, 12.155], [1.146, 0.606, 9.242], [2.477, 4.132, 6.418], [10.492, 2.224, 7.593], [9.201, 5.035, 11.646], [5.394, 9.594, 10.583], [2.934, 9.098, 9.8], [4.706, 0.77, 12.955], [5.664, 2.043, 7.211], [4.088, 3.887, 6.27], [4.992, 8.235, 8.27], [1.914, 10.231, 10.376], [6.736, 4.058, 5.85], [0.668, 5.388, 9.9], [9.41, 3.754, 5.667], [3.534, 0.409, 21.962], [9.042, 0.466, 19.907], [2.121, 5.666, 22.447], [10.147, 9.145, 20.277], [2.384, 9.23, 20.376], [8.742, 2.167, 23.927], [8.744, 9.163, 23.928], [4.867, 5.935, 19.572], [1.006, 0.416, 22.162], [6.257, 3.917, 22.162], [0.684, 9.167, 23.974], [6.478, 5.463, 18.445], [10.038, 0.415, 23.554], [10.451, 3.859, 18.086], [8.852, 4.581, 14.769], [2.122, 9.166, 22.447], [5.214, 3.783, 18.31], [8.743, 5.667, 23.929], [10.413, 0.444, 18.452], [9.126, 3.986, 19.784], [7.646, 2.192, 20.34], [8.604, 0.525, 15.46], [7.663, 5.624, 20.245], [7.113, 9.835, 13.41], [3.535, 7.465, 19.875], [6.42, 2.174, 18.745], [8.785, 7.41, 21.97], [3.492, 9.164, 23.92], [8.786, 0.411, 21.971], [0.684, 2.167, 23.975], [0.963, 9.26, 18.741], [5.122, 0.54, 18.082], [1.265, 5.488, 18.344], [6.258, 0.418, 22.162], [3.532, 3.913, 21.964], [1.004, 3.916, 22.159], [4.785, 7.416, 23.549], [10.174, 5.825, 19.67], [7.374, 9.167, 22.455], [2.12, 2.167, 22.447], [7.614, 9.198, 20.251], [5.932, 2.166, 23.975], [3.042, 5.774, 17.089], [7.717, 3.815, 18.312], [2.416, 2.054, 20.234], [4.785, 0.415, 23.547], [10.038, 3.915, 23.553], [1.078, 2.166, 18.455], [10.155, 2.266, 20.071], [1.007, 7.415, 22.161], [6.259, 7.417, 22.164], [3.793, 3.898, 19.815], [4.785, 3.916, 23.548], [5.932, 5.666, 23.976], [7.616, 0.474, 18.416], [6.449, 9.278, 18.49], [4.341, 8.389, 17.43], [7.372, 2.167, 22.454], [3.49, 2.164, 23.918], [3.492, 5.667, 23.919], [0.685, 5.665, 23.974], [10.038, 7.415, 23.553], [6.561, 9.324, 16.336], [8.892, 7.484, 19.786], [3.534, 7.412, 21.962], [4.967, 2.107, 20.157], [8.961, 8.219, 15.059], [8.783, 3.914, 21.971], [7.373, 5.667, 22.456], [5.932, 9.168, 23.975], [3.793, 0.418, 19.927], [3.63, 7.142, 14.822], [7.781, 9.616, 15.035], [3.868, 10.205, 16.989], [4.905, 9.095, 19.848], [7.132, 3.109, 12.656], [5.81, 6.005, 16.523], [2.424, 3.78, 18.406], [2.572, 0.136, 18.317], [8.69, 3.8, 13.165], [5.499, 9.728, 12.406], [7.265, 7.403, 18.406], [1.962, 7.472, 18.578], [10.295, 7.947, 16.261], [2.434, 5.599, 20.266], [5.062, 8.048, 12.968], [3.155, 0.049, 15.439], [1.489, 4.927, 12.196], [10.328, 3.136, 12.55], [1.081, 0.848, 14.086], [10.491, 4.746, 15.401], [1.432, 3.862, 14.951], [0.368, 6.188, 16.48], [4.21, 6.827, 16.356], [1.237, 2.615, 13.664]]}, "structure_after_r2SCAN": {"cell_angstrom": [10.5, 10.5, 29.0], "elements": "O O O Si O O Si O O Si Si Si O O Si Si O Si O Si O Si Si Si O O Si O Si O O O Si Si O O Si O O Si O O Si O O O O O O O O O O Si O Si Si O O Si O O O O O O O O Si O O O O Hf Hf O O O O O O O O Hf Hf O O Hf O O O Hf O O O O Hf Hf O O O O Hf O Hf O O O Hf O Hf Hf O O O O O Hf Hf Hf O O O Hf Hf O O Hf O Hf O O O Hf O Hf O O O O Hf O Hf O Mo Ga O O O O O Ga Ga O O Ga O O O O O O Ga O O Mo Ga", "tags": "01101111001111000100001000001101110101111011110100001100111001111000101021211221222121121211111111222211122221221211122112212211122222112112221111111111111111111111111", "positions_angstrom": [[9.99, 1.163, 5.221], [7.016, 1.189, 10.848], [1.257, 1.8, 16.616], [6.334, 0.602, 7.011], [10.286, 8.252, 9.168], [9.843, 8.312, 18.051], [0.27, 4.332, 11.169], [9.088, 1.344, 9.409], [8.33, 4.993, 7.714], [7.31, 4.896, 8.978], [0.091, 1.818, 9.128], [4.506, 8.53, 9.791], [8.462, 9.603, 10.439], [3.189, 4.67, 10.277], [10.016, 8.405, 7.602], [2.273, 7.023, 6.831], [2.165, 5.665, 5.933], [8.226, 6.352, 11.269], [5.89, 4.426, 8.297], [10.462, 2.546, 6.01], [2.137, 4.033, 8.002], [7.879, 7.685, 5.788], [3.932, 1.73, 11.936], [8.198, 4.75, 6.097], [9.816, 9.944, 7.101], [5.176, 10.099, 6.459], [4.969, 8.501, 6.681], [7.59, 0.715, 5.992], [6.638, 2.718, 11.18], [7.656, 6.271, 9.755], [8.616, 7.689, 7.225], [4.993, 2.671, 11.108], [3.076, 4.608, 11.887], [9.833, 8.772, 10.619], [2.608, 6.528, 8.356], [7.374, 3.712, 10.11], [9.007, 10.452, 5.776], [2.78, 0.848, 11.211], [3.025, 3.02, 12.588], [7.84, 0.397, 9.716], [0.667, 9.524, 11.212], [3.49, 7.952, 6.236], [5.248, 6.753, 12.078], [9.272, 7.555, 11.55], [0.437, 2.983, 10.196], [0.969, 9.631, 16.346], [8.546, 9.016, 5.024], [4.277, 5.483, 12.544], [6.987, 0.029, 8.376], [0.841, 7.789, 6.88], [8.214, 6.169, 5.254], [1.482, 3.083, 5.65], [4.71, 7.106, 10.58], [1.533, 0.566, 15.604], [6.249, 7.796, 5.943], [5.566, 3.624, 6.898], [2.118, 5.184, 9.147], [6.856, 6.28, 12.152], [1.18, 0.609, 9.23], [2.477, 4.132, 6.418], [10.492, 2.224, 7.593], [9.215, 5.041, 11.602], [5.409, 9.608, 10.58], [2.947, 9.102, 9.828], [4.703, 0.781, 12.956], [5.664, 2.043, 7.211], [4.088, 3.887, 6.27], [4.992, 8.235, 8.27], [1.92, 10.239, 10.38], [6.736, 4.058, 5.85], [0.68, 5.382, 9.89], [9.41, 3.754, 5.667], [3.527, 0.633, 21.996], [9.03, 0.689, 19.941], [2.115, 5.89, 22.481], [10.132, 9.354, 20.298], [2.37, 9.456, 20.413], [8.736, 2.391, 23.961], [8.738, 9.387, 23.962], [4.872, 6.17, 19.641], [1.0, 0.64, 22.196], [6.251, 4.141, 22.196], [0.678, 9.391, 24.008], [6.461, 5.692, 18.491], [10.032, 0.639, 23.588], [10.44, 4.09, 18.132], [8.925, 4.751, 14.672], [2.116, 9.389, 22.481], [5.201, 4.02, 18.381], [8.737, 5.891, 23.963], [10.414, 0.667, 18.507], [9.118, 4.216, 19.811], [7.63, 2.42, 20.379], [8.691, 0.757, 15.36], [7.659, 5.846, 20.289], [7.124, 9.965, 13.423], [3.526, 7.683, 19.912], [6.408, 2.402, 18.779], [8.779, 7.634, 22.004], [3.486, 9.387, 23.954], [8.78, 0.635, 22.005], [0.677, 2.39, 24.009], [0.953, 9.478, 18.761], [5.122, 0.767, 18.108], [1.26, 5.714, 18.343], [6.252, 0.642, 22.196], [3.526, 4.137, 21.998], [0.998, 4.14, 22.193], [4.779, 7.64, 23.583], [10.169, 6.054, 19.7], [7.367, 9.391, 22.489], [2.114, 2.391, 22.481], [7.598, 9.428, 20.28], [5.925, 2.39, 24.009], [3.101, 6.034, 17.193], [7.704, 4.045, 18.348], [2.406, 2.273, 20.262], [4.779, 0.639, 23.581], [10.032, 4.139, 23.587], [1.058, 2.4, 18.482], [10.138, 2.493, 20.106], [1.001, 7.639, 22.195], [6.252, 7.641, 22.198], [3.771, 4.123, 19.844], [4.779, 4.139, 23.582], [5.926, 5.889, 24.01], [7.617, 0.708, 18.455], [6.456, 9.501, 18.49], [4.4, 8.634, 17.37], [7.366, 2.391, 22.488], [3.484, 2.388, 23.952], [3.486, 5.891, 23.953], [0.679, 5.888, 24.008], [10.031, 7.639, 23.587], [6.689, 9.572, 16.369], [8.888, 7.706, 19.811], [3.528, 7.635, 21.996], [4.958, 2.32, 20.193], [9.052, 8.433, 15.05], [8.776, 4.138, 22.005], [7.366, 5.89, 22.49], [5.926, 9.392, 24.009], [3.788, 0.634, 19.957], [3.621, 7.225, 14.817], [7.866, 9.825, 15.017], [3.867, 10.439, 17.012], [4.883, 9.303, 19.839], [7.151, 3.128, 12.655], [5.838, 6.204, 16.561], [2.415, 4.004, 18.425], [2.58, 0.339, 18.349], [8.704, 3.854, 13.129], [5.528, 9.756, 12.392], [7.261, 7.624, 18.448], [1.963, 7.698, 18.614], [10.349, 8.13, 16.277], [2.425, 5.816, 20.299], [5.155, 8.067, 12.992], [3.15, 0.283, 15.468], [1.511, 4.942, 12.181], [10.347, 3.178, 12.546], [1.063, 1.006, 14.129], [10.558, 4.954, 15.298], [1.488, 4.026, 14.92], [0.413, 6.363, 16.456], [4.245, 7.036, 16.355], [1.283, 2.749, 13.647]]}, "run_times": ["melt and quench of 2 cells with the learned potential PET-MAD, 64 runs (167 atoms): 2,276 to 6,122 s each on 4 vCPUs (AMD EPYC, Intel Xeon).", "r²SCAN relaxation, 128 runs (167 atoms): 87 to 890 s each on 16 vCPUs (AMD EPYC, Intel Xeon).", "HSE06 single point, 4 runs (167 atoms): 673 to 1,024 s each on 16 vCPUs (AMD EPYC, Intel Xeon)."]}